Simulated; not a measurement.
{"formula": "Mo5Si3", "space_group": "I4/mcm", "property": "dilute substitutional solute", "of": {"solute": "Zn"}, "method": {"name": "r²SCAN supercell, relaxed in a fixed cell and corrected for its strain", "program": "dft", "known_error": "In pure non-magnetic metals, plain r²SCAN missed 22 measured heats of solution by 0.13 eV on average and up to 0.5, 32 changes of volume by 0.6 Å³ and up to 3.8, with transition metals' the worst, and 18 bindings with a vacancy by 0.07 eV and up to 0.2, and all three heats at saturation were 0.3 to 0.7 eV too high; no compound was checked."}, "notes": ["One atom of Zn took the place of one of Si or Mo in a supercell of 48 atoms that repeats every 9.6 Å, and the atoms were relaxed in the fixed cell. Each of four unlike sites was calculated.", "No site between the atoms was calculated. Each relaxation kept its starting symmetry, so a lower form with less would have been missed. Zero-point motion and the entropy of vibrations are left out.", "An element's sites are numbered in the order in which the structure lists them."], "values": {"replaces": "Si", "site": ["Si", "4a", 0, 0, 0.25], "heat_of_solution_from_its_element_eV": 0.35, "chemical_potential_of_the_replaced_atom_for_that_heat_from_its_element_eV": -0.75, "heat_of_solution_at_saturation_eV": 0.39, "change_of_volume_Å3_per_solute_atom": 1.9}, "structure": {"cell": {"a": 9.64, "c": 4.895}, "sites": [["Mo", "4b", 0, 0.5, 0.25], ["Mo", "16k", 0.0768, 0.2239, 0], ["Si", "4a", 0, 0, 0.25], ["Si", "8h", 0.1672, 0.6672, 0]], "relaxed_in": "r²SCAN", "starting_structure": "a measured one from the Crystallography Open Database"}, "ground_state": {"method": "r²SCAN", "program": "dft", "energy_above_hull_meV_per_atom": 0, "magnetic_order": "none"}, "notes_on_the_results": {"notes": ["Its heat of solution on Si1 is 0.35 eV, counted from hcp Zn (space group P6_3/mmc). That is for the growth of the host that favours the solute most, with a chemical potential, counted from the element at 0 K, of −0.75 eV for Si, in equilibrium with solid Mo₃Si from the Materials Project. It would be 0.51 eV on Si2, 0.89 eV on Mo1 and 1.13 eV on Mo2, in the growth that favours each. So those differences aren't site preferences. In a growth in which the host is poorest in Si, the Zn prefers the site of Si1 to that of Mo1 by 0.66 eV. In a growth in which the host is poorest in Mo, the Zn prefers the site of Si1 to that of Mo1 by 0.35 eV. At saturation the heat on Si1 is 0.39 eV, with chemical potentials, counted from the elements at 0 K, of −0.04 eV for Zn and −0.75 eV for Si, in equilibrium with solid Mo₃Si from the Materials Project and solid MoZn₃ from OQMD. That heat depends on how stable solid MoZn₃ really is, for which only a predicted structure was used. The higher that is, the less dissolves.", "Relaxing moves the nearest atoms: 2 Si by 0.03 Å inwards on average; 8 Mo by 0.04 Å outwards on average. By the cell's stress and the host's bulk modulus, each atom of Zn would swell the crystal by 1.9 Å³, or 13% of a mean atom's volume. No moment was put on the solute."]}, "run_times": {"this_property": ["Choice of a supercell: 2 s on 16 vCPUs (AMD EPYC).", "r²SCAN single point, 11 runs: from 40 s (48 atoms, 3×3×3 k-mesh, spin-polarised) to 2.2 min (48 atoms, 200 k-points) on 16 vCPUs (AMD EPYC), summing to 12 min.", "r²SCAN relaxation in a fixed cell, 8 runs (48 atoms, 3×3×3 k-mesh): from 22 s (4 steps) to 43 s (5 steps) on 16 vCPUs (AMD EPYC), summing to 4.0 min.", "Together these used 4.3 vCPU-hours.", "Its runs, timed or not, include those on the perfect crystal, but not any shared ones behind its elements' energies and its competing phases."]}}